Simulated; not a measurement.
{"formula": "Mo2Pd9Cu", "space_group": "P4/mmm", "property": "orbital make-up of the electronic states", "method": {"name": "r²SCAN, with Löwdin's projections of the states", "program": "our DFT code", "known_error": "In our tests on 61 crystals, our DFT code and VASP agreed within 0.05 eV on a centre and 1 point on a share nine times in ten, but another choice of orbitals often changes a share by 10 to 60% of itself, and typically moves a centre by 0.1 eV, or by 0.3 for an early metal's d and 0.7 for a metal's p."}, "notes": ["Our DFT code projects the states on free atoms' orbitals, made orthogonal by Löwdin's method, and our own script averages over energy, so counts and shares are approximate.", "A shell's centre is the mean energy of the middle 80% of its filled states, over all its element's atoms, and its marks are the means around their 10% and 90% points. Its count includes its share of the bonds, so a formally empty shell has one too.", "Energies are from the Fermi level, and states are counted down to −12 eV, or −17 for Mo 4d. A shell may have gaps between its marks, so its centre is a mean and needn't be a level. Weight in a distant band can pull a mark far out, and the centre too.", "Densities of states are of both spins, and are converged to about 5%, except beside narrow peaks and in dips. Those at the Fermi level are averaged over about 0.1 eV, so beside a steep edge they take in its tail.", "The rest of the states lies in shells that aren't named, such as most elements' outer s, or in no orbital, as between the atoms. Most metals' empty p shells aren't projected on, so their neighbours' counts and shares take in part of that weight.", "The remaining notes are on the crystal's structure and ground state.", "r²SCAN can give a metal moments that are too large, or that the real one lacks, and can choose the wrong order."], "values": {"filled_shells": {"Mo 4d": {"electrons_per_atom": 5.0, "centre_eV": -3.02, "lower_mark_eV": -5.5, "upper_mark_eV": -0.3}, "Pd 4d": {"electrons_per_atom": 9.2, "centre_eV": -3.26, "lower_mark_eV": -5.3, "upper_mark_eV": -1.0}, "Cu 3d": {"electrons_per_atom": 9.8, "centre_eV": -1.94, "lower_mark_eV": -3.5, "upper_mark_eV": -1.0}}, "states_at_the_fermi_level_per_eV_per_atom": 0.53, "mean_states_per_eV_per_atom_in_ranges_from_the_fermi_level": {"−1.5 to 0 eV": 1.14, "−0.3 to 0 eV": 0.75, "0 to 0.3 eV": 0.65, "0 to 1.5 eV": 0.8}, "shares_at_the_fermi_level_percent": {"Mo 4d": 47, "Pd 4d": 39, "Cu 3d": 4, "the rest": 11}, "states_at_the_fermi_level_per_eV_per_atom_of_its_element": {"Mo 4d": 1.48, "Pd 4d": 0.27, "Cu 3d": 0.25}}, "structure": {"cell": {"a": 3.886, "c": 11.685}, "sites": [["Mo", "2g", 0, 0, 0.3235], ["Pd", "1c", 0.5, 0.5, 0], ["Pd", "2e", 0, 0.5, 0.5], ["Pd", "2h", 0.5, 0.5, 0.3347], ["Pd", "4i", 0, 0.5, 0.168], ["Cu", "1a", 0, 0, 0]], "relaxed_in": "r²SCAN", "starting_structure": "a calculated one from the Alexandria database"}, "ground_state": {"method": "r²SCAN", "program": "our DFT code", "energy_above_hull_meV_per_atom": 59, "magnetic_order": "antiferromagnetic"}, "notes_on_the_results": {"notes": ["Within 1.5 eV of the Fermi level the density of states, per eV and atom and averaged over about 0.1 eV, is highest (1.64) at −1.35 eV. Within 1.5 eV of the Fermi level it is lowest (0.53) at the Fermi level."]}, "run_times": {"this_property": ["Our DFT code, r²SCAN single point with density of states (24 atoms, 243 k-points, 867-point k-mesh for the density of states, spin-polarised): 2.0 min on 16 vCPUs (Intel Xeon)."]}}